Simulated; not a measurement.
{"formula": "Hg3S2Cl2", "space_group": "I2_13", "property": "piezoelectric response", "method": {"name": "r²SCAN+rVV10, from the Berry phases and stresses of strained cells, the Born charges and the vibrations at Γ, at 0 K, with the response to a field in r²SCAN", "program": "dft", "known_error": "In our tests of r²SCAN on three crystals like wurtzite, d₃₃ was 2 to 20% from the measured one, and a soft crystal's coefficients, or those whose electrons' and atoms' parts largely cancel, can be much further off."}, "notes": ["The coefficients are the independent ones of one domain, in Voigt's notation, with x along a and y in the plane of a and b. e is for a held strain, and d for a free crystal. Both change sign in the inverted crystal.", "The values leave out spin–orbit coupling.", "The remaining notes are on the crystal's structure and ground state.", "The gap in r²SCAN+rVV10 is typically 20 to 30% too narrow, by our tests."], "caution": "Some of these results are doubtful; see the notes after them.", "structure": {"cell": {"a": 8.941}, "sites": [["Hg", "12b", 0.3032, 0, 0.25], ["S", "8a", 0.2681, 0.2681, 0.2681], ["Cl", "8a", 0.0131, 0.0131, 0.0131]], "relaxed_in": "r²SCAN+rVV10", "starting_structure": "a measured one from the Crystallography Open Database"}, "values": {"largest_longitudinal_e_C_per_m2": null, "largest_longitudinal_d_pC_per_N": null, "largest_shear_d_pC_per_N": null, "size_of_hydrostatic_d_pC_per_N": null, "largest_longitudinal_g_mV_m_per_N": null, "largest_thickness_coupling_k2_percent": null, "largest_shear_thickness_coupling_k2_percent": null, "largest_clamped_film_e31f_C_per_m2": null, "largest_harvesting_figure_GPa": null, "e_C_per_m2": null, "d_pC_per_N": null}, "ground_state": {"method": "r²SCAN+rVV10", "program": "dft", "energy_above_hull_meV_per_atom": 0, "magnetic_order": "none"}, "notes_on_the_results": {"notes": ["The numbers that follow are only as calculated, and are too unsure to count as results. With the atoms free, the lowest eigenvalue of the elastic constants, which counts a shear's constant twice, is 0.5 GPa, which is within its error of zero, so the calculation can't tell whether the crystal is mechanically stable.", "Piezoelectric stress coefficient: e₁₄ = −0.21 C/m². Strain coefficient, for a free crystal, as calculated but too unsure to count: d₁₄ = −18.5 pC/N.", "Elastic constants, with the atoms free and no field: C₁₁ = 30.8, C₁₂ = 30.4 and C₄₄ = 11.2 GPa.", "The longitudinal e is largest in size along [111], at −0.24 C/m². Of that, +0.02 comes from the electrons with the atoms held, and −0.26 from the atoms' shifts, to which the vibration at 122 cm⁻¹ (83% Cl and 13% Hg, by kinetic energy) gives −0.19.", "A plate's most nearly longitudinal thickness vibration has a coupling k² of up to 1.1%, with the plate's normal along [111]. Along it, the static permittivity with the cell held is 12.6, and the stiffness against stretching is 46 GPa. A shear thickness vibration's k² is up to 3.3%, with the normal along (x, y, z) = (0.71, 0.00, 0.71). Its motion is along (x, y, z) = (0.00, 1.00, 0.00), with an e of 0.21 C/m² in size and a stiffness at zero field of 11.2 GPa. The static permittivity along that normal is 12.6.", "In a film that its substrate holds in the plane, the transverse coefficient e₃₁,f, which is the charge on its faces for a stretch in the plane, is up to 0.25 C/m² in size, with the film's normal along (x, y, z) = (0.55, 0.55, 0.63). With that normal, e₃₁,f is +0.25 C/m² for a stretch along (x, y, z) = (−0.44, −0.44, 0.78), against +0.21 for one across that. Of the +0.25, −0.02 comes from the electrons with the atoms held, and +0.27 from the atoms' shifts, to which the vibration at 122 cm⁻¹ (83% Cl and 13% Hg, by kinetic energy) gives +0.20. The harvesting figure e₃₁,f²/ε is up to 0.57 GPa, with the normal along (x, y, z) = (0.55, 0.55, 0.63), where the film's relative permittivity is 12.8.", "In size, the largest longitudinal d is 10.7 pC/N, along [111]. The largest voltage coefficient g of a plate with electrodes on its faces, which is d over the free crystal's permittivity, both along its normal, is 92.5 mV m/N, along [111]. The largest shear coefficient of any cut is 18.5 pC/N in size, with the field along [001], and the shear in the plane normal to the field. The crystal isn't polar, so an equal pressure on all sides gives no polarisation.", "The remaining notes are on the crystal's structure and ground state.", "Only estimates put some other structures of this formula higher, so one may still be lower. They rest on stored DFT results in the DFT code's r²SCAN, shifted by a fit to the scale of the DFT code's r²SCAN+rVV10. Only the shift depends on structures that a learned potential relaxed."]}, "run_times": {"this_property": ["r²SCAN+rVV10 finite-difference Γ-point phonons with their ground state (14 atoms, 4×4×4 k-mesh): 62 s on 16 vCPUs (AMD EPYC).", "r²SCAN DFPT permittivity and Born charges with their ground state (14 atoms, 4×4×4 k-mesh, further k-points of its own for the field's response): 19 s on 16 vCPUs (AMD EPYC).", "r²SCAN+rVV10 single point with Berry-phase polarisation, 3 runs (14 atoms, 4×4×4 k-mesh): 18 to 35 s each on 4 vCPUs (AMD EPYC), summing to 87 s.", "Together these used 27 vCPU-minutes."]}}